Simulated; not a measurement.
{"formula": "NiCu4Al5", "space_group": "C2/m", "property": "electric field gradients and quadrupole couplings", "method": {"name": "r²SCAN", "program": "our DFT code", "known_error": "In our tests on 74 crystals, 83 quadrupole couplings of various elements lay typically 10% from the measured ones, and within 25% four times in five, though small ones can be far off."}, "notes": ["The gradients are for atoms at rest. Vzz is the tensor's principal value of largest size. A coupling is the size of eQVzz/h, for the isotope's tabulated quadrupole moment Q (Stone, IAEA, INDC(NDS)-0833, 2021). A site's number counts its element's sites in the structure's order.", "The gradient at Ni is less sure than the known error says. In our repeats of gradients over 0.3 × 10²¹ V/m² that passed our other checks, our DFT code's and VASP's sizes differed by over a quarter at 17 of 48 sites of Ni and 12 of 44 of Ir, against 4% of all others."], "caution": "Some of these results are doubtful; see the notes after them.", "values": {"sites": {"Ni": {"Vzz_1e21_V_per_m2": -2.32, "asymmetry": 0.48, "isotope": "61Ni", "quadrupole_coupling_size_MHz": 9.1, "highest_NQR_line_MHz": 4.72}, "Cu1": {"Vzz_1e21_V_per_m2": -2.57, "asymmetry": 0.7, "Vzz_axis": "towards a neighbouring Ni", "isotope": "63Cu", "quadrupole_coupling_size_MHz": 13.7, "highest_NQR_line_MHz": 7.37}, "Cu2": {"Vzz_1e21_V_per_m2": -1.8, "asymmetry": 0.32, "Vzz_axis": "along its bonds to Al and Ni", "isotope": "63Cu", "quadrupole_coupling_size_MHz": 9.58, "highest_NQR_line_MHz": 4.87}, "Al1": {"Vzz_1e21_V_per_m2": 2.92, "asymmetry": 0.9, "isotope": "27Al", "quadrupole_coupling_size_MHz": 10.3, "highest_NQR_line_MHz": 2.78}, "Al2": {"Vzz_1e21_V_per_m2": -1.97, "asymmetry": 0.85, "isotope": "27Al", "quadrupole_coupling_size_MHz": 6.97, "highest_NQR_line_MHz": 1.89}, "Al3": {"Vzz_1e21_V_per_m2": 2.82, "asymmetry": 0.97, "isotope": "27Al", "quadrupole_coupling_size_MHz": 9.98, "highest_NQR_line_MHz": 2.65}}}, "structure": {"cell": {"a": 11.902, "b": 4.015, "c": 6.746, "beta": 123.59}, "sites": [["Ni", "2a", 0, 0, 0], ["Cu", "4i", 0.1129, 0, 0.4481], ["Cu", "4i", 0.2597, 0, 0.2784], ["Al", "2d", 0, 0.5, 0.5], ["Al", "4i", 0.1482, 0, 0.8511], ["Al", "4i", 0.3816, 0, 0.7765]], "relaxed_in": "r²SCAN", "starting_structure": "a calculated one, made by putting other elements into a structure from the Materials Project or the Crystallography Open Database and relaxing it with the learned potential PET-OMat"}, "ground_state": {"method": "r²SCAN", "program": "our DFT code", "energy_above_hull_meV_per_atom": 31, "magnetic_order": "none"}, "notes_on_the_results": {"notes": ["By Löwdin's projections, Cu1's d orbitals hold 9.71 electrons, and dxy + dx²−y² − (dxz + dyz)/2 − dz² is +0.01, with z along the axis of Vzz; Cu2's d orbitals hold 9.70 electrons, and dxy + dx²−y² − (dxz + dyz)/2 − dz² is +0.01, with z along the axis of Vzz. These counts move charge from anions to cations, so they compare only between sites with like neighbours, and to about 0.03 electron. A positive imbalance makes Vzz more positive, but uneven p orbitals, which aren't counted, often outweigh it.", "At Ni, Al1, Al2 and Al3, a coarser mesh of k-points may change the gradient by up to a quarter, or by 0.04 × 10²¹ V/m² where it is small.", "Where the asymmetry is near 1, Vzz's sign and axis say little."]}, "run_times": {"this_property": ["Our DFT code, r²SCAN single point with electric field gradients, 2 runs (10 atoms): 26 s (1,536 k-points) and 47 s (2,880 k-points) on 16 vCPUs (AMD EPYC).", "Our DFT code, r²SCAN single point (10 atoms, 675 k-points): 18 s on 16 vCPUs (AMD EPYC).", "Together these used 24 vCPU-minutes."]}}